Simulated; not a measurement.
{"formula": "YCuO2", "space_group": "P6_3/mmc", "property": "lattice thermal conductivity", "of": {"temperature_K": 300}, "method": {"name": "the phonons' Boltzmann equation with three-phonon, four-phonon and isotope scattering, and wave-like tunnelling between branches, on forces from r²SCAN", "program": "The DFT code, phono3py 4.13 and FourPhonon 1.3, with our own scripts for the force constants", "known_error": "In our test of r²SCAN near 300 K on 44 crystals that are bonded in three dimensions, it lay typically 13% above single crystals' measured values and 50% above polycrystals', and one in ten was off by a factor of 2."}, "notes": ["The crystal is taken as perfectly ordered, and any mixing of its elements on one kind of site, as in a solid solution, would usually lower the conductivity, and greatly if their masses differ widely.", "The conductivity is a mean over directions, for the perfect lattice as it is at 0 K, whether or not that survives to this temperature.", "The force constants were fitted to the forces in 78 randomly displaced supercells, with Born charges found by perturbation theory with r²SCAN.", "The strongest bonds set the cubic forces' share, which says little of a loosely held atom.", "The carriers' medians are weighted by the heat that each mode carries, and that of the free path needn't be the product of the other two. These medians follow whichever modes still carry the heat, so more scattering can raise them.", "Branches are counted from the lowest at each wavevector.", "The phonons' mesh has 1,445 wavevectors, and a listed mode's share of the heat is that of all its equivalent wavevectors together. The modes nearest Γ also stand for the longer waves that the mesh misses, so their shares, and those of the lowest frequencies, depend on the mesh.", "Tunnelling between branches is in the conductivity, and is left out of the shares of the heat and of the medians. Tunnelling isn't calculated again for any figure in grains, with one isotope or without four-phonon scattering.", "The grains' walls are taken to scatter every phonon.", "Wavevectors q are in the reciprocal axes of the conventional cell.", "The remaining notes are on the crystal's structure and ground state.", "r²SCAN binds monovalent Cu in oxides too weakly against divalent Cu and the metal, by about 0.1 eV for each Cu atom in our test against measurement. So it makes Cu₂O unstable against CuO and Cu, though the real one is stable.", "r²SCAN puts Cu's and Ag's filled d levels too high, so such a compound's gap is typically 0.8 to 1.5 eV too narrow, and can close."], "structure": {"cell": {"a": 3.533, "c": 11.329}, "sites": [["Y", "2a", 0, 0, 0], ["Cu", "2c", "1/3", "2/3", 0.25], ["O", "4f", "1/3", "2/3", 0.0904]], "relaxed_in": "r²SCAN", "starting_structure": "a calculated one from the Materials Project"}, "values": {"conductivity_W_per_m_K": 23, "conductivity_by_axis_W_per_m_K": {"a": 20, "b": 20, "c": 28}, "isotopically_pure_conductivity_W_per_m_K": 23, "conductivity_in_100_nm_grains_W_per_m_K": 9.6, "lattice_thermal_diffusivity_mm2_per_s": 10, "isochoric_heat_capacity_MJ_per_m3_K": 2.2, "heat_carriers": {"median_free_path_nm": 200, "median_speed_km_per_s": 3.4, "median_lifetime_ps": 48, "percent_of_heat_capacity_that_carries_half_the_heat": 0.91}, "frequency_below_which_heat_is_carried_cm-1": {"50%": 52, "90%": 137}, "percent_of_heat_by_frequency_cm-1": {"0 to 40": 27, "40 to 60": 31, "60 to 80": 17, "80 to 100": 10, "100 to 120": 3, "120 to 140": 2, "140 to 160": 2, "160 to 180": 2, "180 to 200": 1, "over 200": 4}, "percent_of_heat_by_branch": {"1": 25, "2": 23, "3": 14, "4": 12, "5": 13, "6": 2, "7 to 24": 12}, "modes_that_carry_the_most_heat": [{"branch": 2, "at": "q = (1/17, 0, 1/5)", "equivalent_wavevectors": 12, "frequency_cm-1": 32, "speed_km_per_s": 3.6, "lifetime_ps": 180, "percent_of_heat": 4.6}, {"branch": 3, "at": "q = (1/17, 0, 0)", "equivalent_wavevectors": 6, "frequency_cm-1": 38, "speed_km_per_s": 5.7, "lifetime_ps": 120, "percent_of_heat": 4.3}, {"branch": 2, "at": "q = (1/17, 1/17, 1/5)", "equivalent_wavevectors": 12, "frequency_cm-1": 40, "speed_km_per_s": 4.3, "lifetime_ps": 130, "percent_of_heat": 3.9}, {"branch": 4, "at": "q = (1/17, 0, 1/5)", "equivalent_wavevectors": 12, "frequency_cm-1": 52, "speed_km_per_s": 6.2, "lifetime_ps": 52, "percent_of_heat": 3.8}, {"branch": 1, "at": "q = (1/17, 0, 1/5)", "equivalent_wavevectors": 12, "frequency_cm-1": 25, "speed_km_per_s": 3.2, "lifetime_ps": 170, "percent_of_heat": 3.3}, {"branch": 1, "at": "q = (2/17, 1/17, 1/5)", "equivalent_wavevectors": 24, "frequency_cm-1": 45, "speed_km_per_s": 4.0, "lifetime_ps": 67, "percent_of_heat": 3.1}, {"branch": 1, "at": "q = (2/17, 0, 1/5)", "equivalent_wavevectors": 12, "frequency_cm-1": 42, "speed_km_per_s": 4.4, "lifetime_ps": 100, "percent_of_heat": 3.1}, {"branch": 2, "at": "q = (1/17, 0, 0)", "equivalent_wavevectors": 6, "frequency_cm-1": 22, "speed_km_per_s": 3.4, "lifetime_ps": 220, "percent_of_heat": 2.8}], "heat_capacity_weighted_anharmonic_linewidth_percent_of_frequency": 1.7, "cubic_forces_at_classical_thermal_displacements_percent_of_harmonic": 19, "four_phonon_percent_of_heat_carrying_phonons_scattering": 13, "tunnelling_percent_of_conductivity": 1}, "ground_state": {"method": "r²SCAN", "program": "dft", "energy_above_hull_meV_per_atom": 20, "magnetic_order": "none"}, "notes_on_the_results": {"notes": ["The conductivity would be 16% higher without four-phonon scattering, and 1% lower in the relaxation-time approximation.", "Our own correction for the longest sound waves, which phono3py's mesh samples poorly, gives 11% of the conductivity.", "A separate calculation of its harmonic spectrum, by frozen waves, found no imaginary mode at its own wavevectors."]}, "run_times": {"this_property": ["Drawing of randomly displaced supercells: 1 s on 4 vCPUs (AMD EPYC).", "r²SCAN single point, 80 runs: from 6 s (24 atoms, 4 k-points) to 23 s (40 atoms, 2×2×2 k-mesh) on 4 vCPUs (AMD EPYC), summing to 16 min.", "r²SCAN single point, 2 runs (40 atoms, 12 k-points): 9 to 11 s each on 16 vCPUs (AMD EPYC).", "r²SCAN DFPT permittivity and Born charges with their ground state (8 atoms, 98 k-points, 98-point k-mesh for the density and further k-points of its own for the field's response): 11 s on 4 vCPUs (AMD EPYC).", "phono3py and FourPhonon, phonon Boltzmann transport with three-phonon scattering and randomly sampled four-phonon processes, after a fit of force constants to given forces (8 atoms, 1,445 three-phonon q-points): 3.6 min on 16 vCPUs (AMD EPYC).", "Together these used 2.2 vCPU-hours."]}}